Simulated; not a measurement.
{"formula": "KSrTiF6", "space_group": "Imma", "property": "magnetic ground state among collinear orders", "method": {"name": "r²SCAN+U (U = 1.4 eV on Ti)", "program": "dft", "known_error": "On oxides and halides with a U in our tests, it told rightly whether a magnet has a net moment or is an antiferromagnet in 158 of 184, missed measured ordered moments by 0.3 μB on average, and gave an order to 10 of 11 that really have none. Its competing phases and elements may have used any of our builds. Put on one zero, their energies agreed within 0.13 meV per atom in nine of ten, but about one magnetic run in fifty ended in another state."}, "notes": ["The moments are spins alone, and a site's is that within a sphere whose radius is about 0.4 of its atom's shortest bond.", "In our tests on five chlorides and bromides, the gap in r²SCAN with a U was up to 1.5 eV too narrow. We have tested no fluoride, whose gap may be several eV too narrow.", "A U can give moments to a compound with one d electron that really has none, as it does the metal SrVO₃, and VO₂, whose ions really pair."], "caution": "Some of these results are doubtful; see the notes after them.", "structure": {"cell": {"a": 7.473, "b": 7.796, "c": 10.184}, "sites": [["K", "4e", 0, 0.25, 0.5964], ["Sr", "4a", 0, 0, 0], ["Ti", "4c", 0.25, 0.25, 0.25], ["F", "4e", 0, 0.25, 0.1705], ["F", "4e", 0, 0.25, 0.8681], ["F", "16j", 0.2102, 0.0703, 0.3787]], "relaxed_in": "r²SCAN+U (U = 1.4 eV on Ti)", "starting_structure": "a calculated one from the Alexandria database"}, "values": {"magnetic_order": "ferromagnetic", "kind_of_order_is_decided_in_this_method": false, "net_moment_μB_per_formula_unit": 1.0, "magnetisation_T": 0.079, "site_moments_μB": {"Ti": 0.71}, "list_of_orders": [{"order": "spins opposed in none of the Ti–Ti pairs at 3.74 Å and all at 6.41 Å", "energy_meV_per_magnetic_atom": 0.0}, {"order": "spins opposed in none of the Ti–Ti pairs at 3.74 Å and half at 6.41 Å", "energy_meV_per_magnetic_atom": 0.0}, {"order": "parallel spins", "energy_meV_per_magnetic_atom": 0}, {"order": "spins opposed in half of the Ti–Ti pairs at 3.74 Å and half at 6.41 Å", "energy_meV_per_magnetic_atom": 0.6}, {"order": "spins opposed in all of the Ti–Ti pairs at 3.74 Å and all at 6.41 Å", "energy_meV_per_magnetic_atom": 1.3}]}, "ground_state": {"method": "r²SCAN+U", "program": "dft", "energy_above_hull_meV_per_atom": 68}, "notes_on_the_results": {"notes": ["By their coarse meshes of k-points, the list's energies can be several meV off.", "The magnetic order is undecided, since the lowest states are too close to rank with confidence. One of them has opposed spins and no net moment, and the values are for another.", "This is the lowest state found from ten collinear starts. The list's distances and energies, per Ti, are from rougher runs with fewer k-points, on the structure relaxed from parallel spins. With the full k-points, and relaxed only where that promised a gain, the best other state lies within 0.1 meV per Ti of it. In the rougher runs, an opposed order at +1.3 meV per Ti has a gap in r²SCAN+U that is 0.12 eV wider than parallel spins'. The list leaves out further states, from +1.3 up.", "The electrons with a U may settle in several states, and this is the lowest that a search found in this cell."]}}